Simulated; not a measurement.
{"formula": "Cu4Ag", "space_group": "P4/nmm", "property": "orbital make-up of the electronic states", "method": {"name": "r²SCAN, with Löwdin's projections of the states", "program": "our DFT code", "known_error": "In our tests on 61 crystals, our DFT code and VASP agreed within 0.05 eV on a centre and 1 point on a share nine times in ten, but another choice of orbitals often changes a share by 10 to 60% of itself, and typically moves a centre by 0.1 eV, or by 0.3 for an early metal's d and 0.7 for a metal's p."}, "notes": ["Our DFT code projects the states on free atoms' orbitals, made orthogonal by Löwdin's method, and our own script averages over energy, so counts and shares are approximate.", "A shell's centre is the mean energy of the middle 80% of its filled states, over all its element's atoms, and its marks are the means around their 10% and 90% points. Its count includes its share of the bonds, so a formally empty shell has one too.", "Energies are from the Fermi level, and states are counted down to −12 eV. A shell may have gaps between its marks, so its centre is a mean and needn't be a level. Weight in a distant band can pull a mark far out, and the centre too.", "Densities of states are of both spins, and are converged to about 5%, except beside narrow peaks and in dips. Those at the Fermi level are averaged over about 0.1 eV, so beside a steep edge they take in its tail."], "caution": "Some of these results are doubtful; see the notes after them.", "structure": {"origin_choice": 2, "cell": {"a": 2.717, "c": 17.124}, "sites": [["Cu", "2c", 0.25, 0.25, 0.0459], ["Cu", "2c", 0.25, 0.25, 0.2298], ["Cu", "2c", 0.25, 0.25, 0.6782], ["Cu", "2c", 0.25, 0.25, 0.8621], ["Ag", "2c", 0.25, 0.25, 0.4344]], "relaxed_in": "r²SCAN", "starting_structure": "a calculated one from the Open Quantum Materials Database"}, "values": {"filled_shells": {"Cu 3d": {"electrons_per_atom": 9.8, "centre_eV": -2.93, "lower_mark_eV": -4.5, "upper_mark_eV": -1.8}, "Ag 4d": {"electrons_per_atom": 9.9, "centre_eV": -5.08, "lower_mark_eV": -6.5, "upper_mark_eV": -3.3}}, "states_at_the_fermi_level_per_eV_per_atom": 0.28, "mean_states_per_eV_per_atom_in_ranges_from_the_fermi_level": {"−1.5 to 0 eV": 0.33, "−0.3 to 0 eV": 0.29, "0 to 0.3 eV": 0.28, "0 to 1.5 eV": 0.27}, "shares_at_the_fermi_level_percent": {"Cu 3d": 27, "Ag 4d": 3, "the rest": 70}, "states_at_the_fermi_level_per_eV_per_atom_of_its_element": {"Cu 3d": 0.096, "Ag 4d": 0.043}}, "ground_state": {"method": "r²SCAN", "program": "our DFT code", "energy_above_hull_meV_per_atom": 52, "magnetic_order": "none"}, "notes_on_the_results": {"notes": ["Within 1.5 eV of the Fermi level the density of states, per eV and atom and averaged over about 0.1 eV, is highest (0.82) at the lower end of that range. Within 1.5 eV of the Fermi level it is lowest (0.24) at +1.30 eV.", "The rest of the states lies in shells that aren't named, such as most elements' outer s, or in no orbital, as between the atoms. At the Fermi level it is so large that the named shells are a poor description. Most metals' empty p shells aren't projected on, so their neighbours' counts and shares take in part of that weight."]}, "run_times": {"this_property": ["Our DFT code, r²SCAN single point with density of states (10 atoms, 507 k-points, 2,304-point k-mesh for the density of states): 21 s on 16 vCPUs (AMD EPYC)."]}}